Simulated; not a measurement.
{"material": "amorphous Zr₀.₆Si₀.₄O₂ on 4H-SiC", "family": "amorphous insulators on GaN and silicon carbide", "design": {"channel": "4H-SiC", "host": "Zr", "guest": "Si", "share": 0.4, "nitrogen": 0}, "what": "one periodic stack of amorphous Zr₀.₆Si₀.₄O₂ and 4H-SiC(0001), with two interfaces", "formula": "Zr20C120H24O78Si133", "method": "Quenched from the melt with the learned potential PET-MAD, and partly relaxed in r²SCAN with the channel's inner planes held. The barriers use this stack's line-up, HSE06 edges for the channel, and dielectric-dependent PBE0 edges for the vibrating glass. The channel is two mirrored halves, whose backs are capped with hydrogen and face each other across a gap.", "check_against_measurements": {"summary": "Barriers for holes were compared with 18 photoemission values from three groups, mostly of simple oxides on GaN. A change of insulator within one group's values was 0.63 eV off, against 1.03 eV for predicting no change, but among the metal oxides alone it was hardly better than predicting no change. Barriers for electrons failed the same check (1.6 eV off, no better than no change), and oxynitrides, the interface's own dipole and the other properties are unchecked.", "properties": {"barrier for holes": {"bar": "missed, with an error in a change of 0.63 eV, where 0.5 was allowed and predicting no change gives 1.03", "least_change_taken_as_resolved": "0.65 eV"}}, "failed": {"barrier for electrons": "an error in a change of 1.63 eV, against a bar of 0.50 and 1.60 for predicting no change"}}, "known_limit": "Against 12 measured cases on GaN and SiC, ten of this method's conduction edges were within about 0.8 eV, as often high as low. MgO's was about 3 eV too low, and that of an oxide of Al and Ti 1.5 eV too high. So a change in the barrier for electrons between insulators was no better than predicting none.", "caveats": ["By our own rule, a cell is partly crystallised if its cations' strongest Bragg peak is over half a perfect crystal's. Glassy ones have 0.15 to 0.4 of it, and some lie between.", "The hybrid's gaps of these glasses can miss those of real films by about 2 eV either way. Silica's is 9.9 eV against a measured 8.9 (Afanas'ev and Stesmans, 2000), and MgO's barriers on GaN are 2.3 eV for holes and 0.1 for electrons, against a measured 1.2 and 2.8 (Supardan and colleagues, 2019)."], "quench_ps": 13.8, "partly_crystallised": false, "strongest_bragg_peak_of_the_cations": 0.249, "barriers_ev": {"electrons": 0.866, "holes": 2.723}, "r2scan_gap_at_one_k_point_ev": 2.568, "largest_force_left_ev_angstrom": 0.223, "structure_from_learned_potential": {"lattice_angstrom": [[9.228, 5.328, 0.0], [-9.228, 5.328, 0.0], [0.0, 0.0, 44.121]], "sites_fractional": [["Si", 0.9997, 0.5063, 0.6191], ["Si", 0.1649, 0.834, 0.6216], ["Si", 0.0008, 0.0077, 0.6225], ["Si", 0.1689, 0.3399, 0.6227], ["Si", 0.3375, 0.6774, 0.6218], ["Si", 0.3378, 0.1757, 0.6239], ["Si", 0.5084, 0.5118, 0.6228], ["Si", 0.6683, 0.8415, 0.6203], ["Si", 0.5053, 0.0048, 0.6214], ["Si", 0.6712, 0.3401, 0.6228], ["Si", 0.8338, 0.6721, 0.6195], ["Si", 0.8357, 0.1756, 0.6195], ["C", 0.1686, 0.6719, 0.6064], ["C", 0.334, 0.004, 0.6094], ["C", 0.1705, 0.1725, 0.6082], ["C", 0.3372, 0.5072, 0.609], ["C", 0.5025, 0.8395, 0.6059], ["C", 0.5037, 0.34, 0.6088], ["C", 0.6695, 0.6752, 0.6061], ["C", 0.8358, 0.007, 0.6067], ["C", 0.6673, 0.173, 0.6069], ["C", 0.8322, 0.5037, 0.6059], ["C", 0.0027, 0.8403, 0.6076], ["C", 0.004, 0.3407, 0.6064], ["Si", 0.1672, 0.6677, 0.5639], ["Si", 0.333, 0.0007, 0.565], ["Si", 0.1677, 0.1677, 0.5649], ["Si", 0.334, 0.5011, 0.5651], ["Si", 0.5004, 0.8342, 0.5638], ["Si", 0.5005, 0.3344, 0.5651], ["Si", 0.6666, 0.6679, 0.5639], ["Si", 0.8338, 0.0009, 0.5641], ["Si", 0.6665, 0.1678, 0.5641], ["Si", 0.8323, 0.4998, 0.5637], ["Si", 0.0008, 0.8349, 0.5643], ["Si", 0.001, 0.3346, 0.5639], ["C", 0.1667, 0.5, 0.5499], ["C", 0.3333, 0.8333, 0.5499], ["C", 0.1667, 1.0, 0.5499], ["C", 0.3333, 0.3333, 0.5499], ["C", 0.5, 0.6667, 0.5499], ["C", 0.5, 0.1667, 0.5499], ["C", 0.6667, 0.5, 0.5499], ["C", 0.8333, 0.8333, 0.5499], ["C", 0.6667, 1.0, 0.5499], ["C", 0.8333, 0.3333, 0.5499], ["C", 0.0, 0.6667, 0.5499], ["C", 0.0, 0.1667, 0.5499], ["Si", 0.1667, 0.5, 0.507], ["Si", 0.3333, 0.8333, 0.507], ["Si", 0.1667, 1.0, 0.507], ["Si", 0.3333, 0.3333, 0.507], ["Si", 0.5, 0.6667, 0.507], ["Si", 0.5, 0.1667, 0.507], ["Si", 0.6667, 0.5, 0.507], ["Si", 0.8333, 0.8333, 0.507], ["Si", 0.6667, 1.0, 0.507], ["Si", 0.8333, 0.3333, 0.507], ["Si", 0.0, 0.6667, 0.507], ["Si", 0.0, 0.1667, 0.507], ["C", 0.1667, 0.6667, 0.4927], ["C", 0.3333, 0.0, 0.4927], ["C", 0.1667, 0.1667, 0.4927], ["C", 0.3333, 0.5, 0.4927], ["C", 0.5, 0.8333, 0.4927], ["C", 0.5, 0.3333, 0.4927], ["C", 0.6667, 0.6667, 0.4927], ["C", 0.8333, 0.0, 0.4927], ["C", 0.6667, 0.1667, 0.4927], ["C", 0.8333, 0.5, 0.4927], ["C", 0.0, 0.8333, 0.4927], ["C", 0.0, 0.3333, 0.4927], ["Si", 0.1667, 0.6667, 0.4499], ["Si", 0.3333, 0.0, 0.4499], ["Si", 0.1667, 0.1667, 0.4499], ["Si", 0.3333, 0.5, 0.4499], ["Si", 0.5, 0.8333, 0.4499], ["Si", 0.5, 0.3333, 0.4499], ["Si", 0.6667, 0.6667, 0.4499], ["Si", 0.8333, 0.0, 0.4499], ["Si", 0.6667, 0.1667, 0.4499], ["Si", 0.8333, 0.5, 0.4499], ["Si", 0.0, 0.8333, 0.4499], ["Si", 0.0, 0.3333, 0.4499], ["C", 1.0, 0.5, 0.4358], ["C", 0.1667, 0.8333, 0.4358], ["C", 0.0, 0.0, 0.4358], ["C", 0.1667, 0.3333, 0.4358], ["C", 0.3333, 0.6667, 0.4358], ["C", 0.3333, 0.1667, 0.4358], ["C", 0.5, 0.5, 0.4358], ["C", 0.6667, 0.8333, 0.4358], ["C", 0.5, 1.0, 0.4358], ["C", 0.6667, 0.3333, 0.4358], ["C", 0.8333, 0.6667, 0.4358], ["C", 0.8333, 0.1667, 0.4358], ["Si", 1.0, 0.5, 0.3928], ["Si", 0.1667, 0.8333, 0.3928], ["Si", 0.0, 0.0, 0.3928], ["Si", 0.1667, 0.3333, 0.3928], ["Si", 0.3333, 0.6667, 0.3928], ["Si", 0.3333, 0.1667, 0.3928], ["Si", 0.5, 0.5, 0.3928], ["Si", 0.6667, 0.8333, 0.3928], ["Si", 0.5, 1.0, 0.3928], ["Si", 0.6667, 0.3333, 0.3928], ["Si", 0.8333, 0.6667, 0.3928], ["Si", 0.8333, 0.1667, 0.3928], ["C", 0.1667, 0.6667, 0.3786], ["C", 0.3333, 0.0, 0.3786], ["C", 0.1667, 0.1667, 0.3786], ["C", 0.3333, 0.5, 0.3786], ["C", 0.5, 0.8333, 0.3786], ["C", 0.5, 0.3333, 0.3786], ["C", 0.6667, 0.6667, 0.3786], ["C", 0.8333, 0.0, 0.3786], ["C", 0.6667, 0.1667, 0.3786], ["C", 0.8333, 0.5, 0.3786], ["C", 0.0, 0.8333, 0.3786], ["C", 0.0, 0.3333, 0.3786], ["H", 0.1667, 0.6667, 0.3543], ["H", 0.3333, 0.0, 0.3543], ["H", 0.1667, 0.1667, 0.3543], ["H", 0.3333, 0.5, 0.3543], ["H", 0.5, 0.8333, 0.3543], ["H", 0.5, 0.3333, 0.3543], ["H", 0.6667, 0.6667, 0.3543], ["H", 0.8333, 0.0, 0.3543], ["H", 0.6667, 0.1667, 0.3543], ["H", 0.8333, 0.5, 0.3543], ["H", 0.0, 0.8333, 0.3543], ["H", 0.0, 0.3333, 0.3543], ["Si", 0.9968, 0.4995, 0.9992], ["Si", 0.1633, 0.8316, 0.0007], ["Si", 0.9963, 0.9908, 0.0003], ["Si", 0.1656, 0.3341, 0.9981], ["Si", 0.3288, 0.665, 0.0012], ["Si", 0.3331, 0.1664, 0.0005], ["Si", 0.4941, 0.4991, 0.9996], ["Si", 0.6638, 0.8363, 0.9997], ["Si", 0.4946, 0.9992, 0.9994], ["Si", 0.6665, 0.3358, 0.9992], ["Si", 0.8297, 0.6636, 0.0012], ["Si", 0.8339, 0.1628, 0.9993], ["C", 0.1623, 0.6648, 0.0144], ["C", 0.3304, 0.9996, 0.0149], ["C", 0.1634, 0.1645, 0.0125], ["C", 0.3302, 0.4979, 0.0148], ["C", 0.4974, 0.8342, 0.0141], ["C", 0.4997, 0.3346, 0.0138], ["C", 0.6624, 0.6669, 0.013], ["C", 0.8329, 0.9979, 0.0145], ["C", 0.666, 0.1668, 0.0124], ["C", 0.8308, 0.4978, 0.0147], ["C", 0.9965, 0.8283, 0.0154], ["C", 0.9983, 0.3324, 0.0128], ["Si", 0.1655, 0.6661, 0.0571], ["Si", 0.3329, 0.9999, 0.0573], ["Si", 0.1659, 0.1664, 0.0564], ["Si", 0.3327, 0.4993, 0.0571], ["Si", 0.4997, 0.8337, 0.0569], ["Si", 0.5002, 0.3337, 0.0569], ["Si", 0.6655, 0.6668, 0.0567], ["Si", 0.8333, 0.9997, 0.0571], ["Si", 0.6667, 0.167, 0.0563], ["Si", 0.833, 0.4993, 0.0572], ["Si", 0.9995, 0.8325, 0.0576], ["Si", 0.9999, 0.3333, 0.0564], ["C", 0.1667, 0.5, 0.0712], ["C", 0.3333, 0.8333, 0.0712], ["C", 0.1667, 1.0, 0.0712], ["C", 0.3333, 0.3333, 0.0712], ["C", 0.5, 0.6667, 0.0712], ["C", 0.5, 0.1667, 0.0712], ["C", 0.6667, 0.5, 0.0712], ["C", 0.8333, 0.8333, 0.0712], ["C", 0.6667, 1.0, 0.0712], ["C", 0.8333, 0.3333, 0.0712], ["C", 0.0, 0.6667, 0.0712], ["C", 0.0, 0.1667, 0.0712], ["Si", 0.1667, 0.5, 0.1141], ["Si", 0.3333, 0.8333, 0.1141], ["Si", 0.1667, 1.0, 0.1141], ["Si", 0.3333, 0.3333, 0.1141], ["Si", 0.5, 0.6667, 0.1141], ["Si", 0.5, 0.1667, 0.1141], ["Si", 0.6667, 0.5, 0.1141], ["Si", 0.8333, 0.8333, 0.1141], ["Si", 0.6667, 1.0, 0.1141], ["Si", 0.8333, 0.3333, 0.1141], ["Si", 0.0, 0.6667, 0.1141], ["Si", 0.0, 0.1667, 0.1141], ["C", 0.1667, 0.6667, 0.1284], ["C", 0.3333, 0.0, 0.1284], ["C", 0.1667, 0.1667, 0.1284], ["C", 0.3333, 0.5, 0.1284], ["C", 0.5, 0.8333, 0.1284], ["C", 0.5, 0.3333, 0.1284], ["C", 0.6667, 0.6667, 0.1284], ["C", 0.8333, 0.0, 0.1284], ["C", 0.6667, 0.1667, 0.1284], ["C", 0.8333, 0.5, 0.1284], ["C", 0.0, 0.8333, 0.1284], ["C", 0.0, 0.3333, 0.1284], ["Si", 0.1667, 0.6667, 0.1712], ["Si", 0.3333, 0.0, 0.1712], ["Si", 0.1667, 0.1667, 0.1712], ["Si", 0.3333, 0.5, 0.1712], ["Si", 0.5, 0.8333, 0.1712], ["Si", 0.5, 0.3333, 0.1712], ["Si", 0.6667, 0.6667, 0.1712], ["Si", 0.8333, 0.0, 0.1712], ["Si", 0.6667, 0.1667, 0.1712], ["Si", 0.8333, 0.5, 0.1712], ["Si", 0.0, 0.8333, 0.1712], ["Si", 0.0, 0.3333, 0.1712], ["C", 1.0, 0.5, 0.1853], ["C", 0.1667, 0.8333, 0.1853], ["C", 0.0, 0.0, 0.1853], ["C", 0.1667, 0.3333, 0.1853], ["C", 0.3333, 0.6667, 0.1853], ["C", 0.3333, 0.1667, 0.1853], ["C", 0.5, 0.5, 0.1853], ["C", 0.6667, 0.8333, 0.1853], ["C", 0.5, 1.0, 0.1853], ["C", 0.6667, 0.3333, 0.1853], ["C", 0.8333, 0.6667, 0.1853], ["C", 0.8333, 0.1667, 0.1853], ["Si", 1.0, 0.5, 0.2283], ["Si", 0.1667, 0.8333, 0.2283], ["Si", 0.0, 0.0, 0.2283], ["Si", 0.1667, 0.3333, 0.2283], ["Si", 0.3333, 0.6667, 0.2283], ["Si", 0.3333, 0.1667, 0.2283], ["Si", 0.5, 0.5, 0.2283], ["Si", 0.6667, 0.8333, 0.2283], ["Si", 0.5, 1.0, 0.2283], ["Si", 0.6667, 0.3333, 0.2283], ["Si", 0.8333, 0.6667, 0.2283], ["Si", 0.8333, 0.1667, 0.2283], ["C", 0.1667, 0.6667, 0.2426], ["C", 0.3333, 0.0, 0.2426], ["C", 0.1667, 0.1667, 0.2426], ["C", 0.3333, 0.5, 0.2426], ["C", 0.5, 0.8333, 0.2426], ["C", 0.5, 0.3333, 0.2426], ["C", 0.6667, 0.6667, 0.2426], ["C", 0.8333, 0.0, 0.2426], ["C", 0.6667, 0.1667, 0.2426], ["C", 0.8333, 0.5, 0.2426], ["C", 0.0, 0.8333, 0.2426], ["C", 0.0, 0.3333, 0.2426], ["H", 0.1667, 0.6667, 0.2668], ["H", 0.3333, 0.0, 0.2668], ["H", 0.1667, 0.1667, 0.2668], ["H", 0.3333, 0.5, 0.2668], ["H", 0.5, 0.8333, 0.2668], ["H", 0.5, 0.3333, 0.2668], ["H", 0.6667, 0.6667, 0.2668], ["H", 0.8333, 0.0, 0.2668], ["H", 0.6667, 0.1667, 0.2668], ["H", 0.8333, 0.5, 0.2668], ["H", 0.0, 0.8333, 0.2668], ["H", 0.0, 0.3333, 0.2668], ["O", 0.598, 0.8058, 0.815], ["Zr", 0.3212, 0.5197, 0.9344], ["O", 0.838, 0.1913, 0.6561], ["O", 0.6222, 0.1626, 0.8634], ["Zr", 0.2882, 0.8643, 0.8015], ["O", 0.3048, 0.6895, 0.8154], ["O", 0.6694, 0.3564, 0.9608], ["O", 0.4965, 0.1333, 0.703], ["O", 0.7194, 0.7733, 0.7085], ["O", 0.4037, 0.4226, 0.9036], ["O", 0.3943, 0.1614, 0.9032], ["Zr", 0.8465, 0.2935, 0.7788], ["O", 0.5151, 0.35, 0.7677], ["O", 0.7609, 0.6713, 0.8578], ["O", 0.3471, 0.1855, 0.6615], ["Zr", 0.3982, 0.2138, 0.8042], ["O", 0.8384, 0.6704, 0.6561], ["O", 0.8, 0.0155, 0.8515], ["O", 0.5403, 0.5339, 0.6589], ["Zr", 0.7885, 0.1546, 0.8791], ["O", 0.1553, 0.3295, 0.6594], ["O", 0.094, 0.431, 0.8476], ["O", 0.8072, 0.8557, 0.7832], ["Si", 0.7529, 0.9975, 0.9402], ["O", 0.1566, 0.6289, 0.7008], ["O", 0.0339, 0.1496, 0.7282], ["Si", 0.0422, 0.6546, 0.679], ["Si", 0.0512, 0.4969, 0.8758], ["O", 0.8355, 0.1406, 0.9623], ["O", 0.2703, 0.1456, 0.7203], ["Zr", 0.3731, 0.4244, 0.7479], ["O", 0.9209, 0.3696, 0.8959], ["Si", 0.6586, 0.2524, 0.8321], ["Zr", 0.8375, 0.8835, 0.8291], ["O", 0.3028, 0.0235, 0.8328], ["Si", 0.9716, 0.9138, 0.9284], ["O", 0.1642, 0.8405, 0.9638], ["O", 0.153, 0.81, 0.6605], ["O", 0.4466, 0.811, 0.8619], ["Zr", 0.5407, 0.4739, 0.8657], ["O", 0.3202, 0.6546, 0.9649], ["Zr", 0.7135, 0.2146, 0.6921], ["O", 0.9801, 0.5008, 0.962], ["Zr", 0.9593, 0.0621, 0.7677], ["O", 0.2439, 0.8827, 0.7226], ["O", 0.6022, 0.3698, 0.8359], ["Zr", 0.2139, 0.0845, 0.8701], ["O", 0.7175, 0.3023, 0.7379], ["O", 0.4776, 0.4889, 0.9617], ["O", 0.9493, 0.3418, 0.7049], ["Si", 0.0881, 0.4787, 0.7215], ["O", 0.9899, 0.5212, 0.6558], ["O", 0.9928, 0.02, 0.6592], ["O", 0.4456, 0.8869, 0.7733], ["Zr", 0.3172, 0.9835, 0.936], ["Si", 0.4071, 0.2176, 0.6964], ["Si", 0.3641, 0.7503, 0.8936], ["O", 0.7692, 0.073, 0.7668], ["O", 0.6685, 0.455, 0.9045], ["Zr", 0.8445, 0.5255, 0.935], ["O", 0.9334, 0.6502, 0.7049], ["O", 0.9856, 0.9576, 0.9638], ["O", 0.4789, 0.0002, 0.9626], ["Zr", 0.49, 0.3325, 0.9317], ["O", 0.3374, 0.2824, 0.8441], ["O", 0.6772, 0.0455, 0.9147], ["Zr", 0.9566, 0.6707, 0.7543], ["O", 0.5144, 0.0059, 0.6586], ["O", 0.306, 0.8567, 0.9029], ["O", 0.3446, 0.7097, 0.6577], ["Zr", 0.9983, 0.1775, 0.6861], ["O", 0.1319, 0.9973, 0.9141], ["O", 0.0179, 0.2761, 0.7876], ["O", 0.6829, 0.3412, 0.6609], ["O", 0.4913, 0.6225, 0.7592], ["Si", 0.2107, 0.9954, 0.7401], ["O", 0.1779, 0.3501, 0.9612], ["O", 0.9137, 0.7451, 0.9115], ["O", 0.6693, 0.8576, 0.9625], ["Si", 0.9201, 0.7212, 0.8737], ["O", 0.4888, 0.3871, 0.7084], ["Si", 0.6775, 0.4135, 0.7557], ["O", 0.0369, 0.9093, 0.7475], ["O", 0.8594, 0.9663, 0.9175], ["O", 0.0862, 0.751, 0.7896], ["O", 0.2062, 0.5826, 0.896], ["O", 0.2173, 0.4469, 0.7283], ["Zr", 0.3649, 0.857, 0.6895], ["O", 0.4625, 0.7119, 0.9142], ["O", 0.0937, 0.1763, 0.8675], ["O", 0.3485, 0.1718, 0.9631], ["Zr", 0.5952, 0.839, 0.768], ["O", 0.6629, 0.8481, 0.6572], ["O", 0.9892, 0.614, 0.8719], ["Zr", 0.1397, 0.2866, 0.8273], ["O", 0.0177, 0.5089, 0.7517], ["O", 0.5177, 0.838, 0.7117], ["Si", 0.4459, 0.7145, 0.8334], ["O", 0.2794, 0.3125, 0.7881], ["O", 0.8254, 0.6523, 0.9642], ["Si", 0.6676, 0.8764, 0.6931], ["O", 0.0134, 0.8775, 0.8574], ["O", 0.7298, 0.5654, 0.7383], ["O", 0.8258, 0.3008, 0.8254], ["O", 0.449, 0.5722, 0.8456], ["O", 0.0287, 0.0627, 0.8124], ["O", 0.7648, 0.0473, 0.7017], ["Zr", 0.6968, 0.5903, 0.6908], ["O", 0.8028, 0.4769, 0.782], ["O", 0.2929, 0.0434, 0.7732], ["O", 0.5747, 0.172, 0.8012]]}, "structure_after_r2scan": {"lattice_angstrom": [[9.228, 5.328, 0.0], [-9.228, 5.328, 0.0], [0.0, 0.0, 44.121]], "sites_fractional": [["Si", 0.9999, 0.5033, 0.6189], ["Si", 0.165, 0.8307, 0.6216], ["Si", 0.0005, 0.0042, 0.622], ["Si", 0.1687, 0.3369, 0.6225], ["Si", 0.3381, 0.6753, 0.6213], ["Si", 0.3371, 0.1718, 0.6238], ["Si", 0.5077, 0.5081, 0.6229], ["Si", 0.6682, 0.8377, 0.6199], ["Si", 0.5071, 0.0026, 0.621], ["Si", 0.6708, 0.3371, 0.6222], ["Si", 0.8338, 0.6691, 0.6198], ["Si", 0.8364, 0.1734, 0.6191], ["C", 0.1685, 0.6692, 0.6063], ["C", 0.3347, 0.0015, 0.6097], ["C", 0.1706, 0.1698, 0.6082], ["C", 0.3373, 0.5048, 0.6091], ["C", 0.5033, 0.8373, 0.6057], ["C", 0.5027, 0.3367, 0.6088], ["C", 0.6693, 0.6717, 0.6062], ["C", 0.8355, 0.0043, 0.6066], ["C", 0.6681, 0.171, 0.6066], ["C", 0.8326, 0.5016, 0.606], ["C", 0.0027, 0.8373, 0.6077], ["C", 0.0044, 0.3385, 0.6062], ["Si", 0.1671, 0.6672, 0.5639], ["Si", 0.3331, 0.0, 0.565], ["Si", 0.1677, 0.1672, 0.5649], ["Si", 0.3341, 0.5007, 0.5651], ["Si", 0.5006, 0.8339, 0.5637], ["Si", 0.5003, 0.3339, 0.565], ["Si", 0.6667, 0.6672, 0.5639], ["Si", 0.8337, 0.0005, 0.564], ["Si", 0.6666, 0.1674, 0.5639], ["Si", 0.8323, 0.4995, 0.5637], ["Si", 0.0007, 0.8343, 0.5644], ["Si", 0.0012, 0.3343, 0.5638], ["C", 0.1667, 0.5, 0.5499], ["C", 0.3333, 0.8333, 0.5499], ["C", 0.1667, 1.0, 0.5499], ["C", 0.3333, 0.3333, 0.5499], ["C", 0.5, 0.6667, 0.5499], ["C", 0.5, 0.1667, 0.5499], ["C", 0.6667, 0.5, 0.5499], ["C", 0.8333, 0.8333, 0.5499], ["C", 0.6667, 1.0, 0.5499], ["C", 0.8333, 0.3333, 0.5499], ["C", 0.0, 0.6667, 0.5499], ["C", 0.0, 0.1667, 0.5499], ["Si", 0.1667, 0.5, 0.507], ["Si", 0.3333, 0.8333, 0.507], ["Si", 0.1667, 1.0, 0.507], ["Si", 0.3333, 0.3333, 0.507], ["Si", 0.5, 0.6667, 0.507], ["Si", 0.5, 0.1667, 0.507], ["Si", 0.6667, 0.5, 0.507], ["Si", 0.8333, 0.8333, 0.507], ["Si", 0.6667, 1.0, 0.507], ["Si", 0.8333, 0.3333, 0.507], ["Si", 0.0, 0.6667, 0.507], ["Si", 0.0, 0.1667, 0.507], ["C", 0.1667, 0.6667, 0.4927], ["C", 0.3333, 0.0, 0.4927], ["C", 0.1667, 0.1667, 0.4927], ["C", 0.3333, 0.5, 0.4927], ["C", 0.5, 0.8333, 0.4927], ["C", 0.5, 0.3333, 0.4927], ["C", 0.6667, 0.6667, 0.4927], ["C", 0.8333, 0.0, 0.4927], ["C", 0.6667, 0.1667, 0.4927], ["C", 0.8333, 0.5, 0.4927], ["C", 0.0, 0.8333, 0.4927], ["C", 0.0, 0.3333, 0.4927], ["Si", 0.1667, 0.6667, 0.4499], ["Si", 0.3333, 0.0, 0.4499], ["Si", 0.1667, 0.1667, 0.4499], ["Si", 0.3333, 0.5, 0.4499], ["Si", 0.5, 0.8333, 0.4499], ["Si", 0.5, 0.3333, 0.4499], ["Si", 0.6667, 0.6667, 0.4499], ["Si", 0.8333, 0.0, 0.4499], ["Si", 0.6667, 0.1667, 0.4499], ["Si", 0.8333, 0.5, 0.4499], ["Si", 0.0, 0.8333, 0.4499], ["Si", 0.0, 0.3333, 0.4499], ["C", 1.0, 0.5, 0.4358], ["C", 0.1667, 0.8333, 0.4358], ["C", 0.0, 0.0, 0.4358], ["C", 0.1667, 0.3333, 0.4358], ["C", 0.3333, 0.6667, 0.4358], ["C", 0.3333, 0.1667, 0.4358], ["C", 0.5, 0.5, 0.4358], ["C", 0.6667, 0.8333, 0.4358], ["C", 0.5, 1.0, 0.4358], ["C", 0.6667, 0.3333, 0.4358], ["C", 0.8333, 0.6667, 0.4358], ["C", 0.8333, 0.1667, 0.4358], ["Si", 1.0, 0.5, 0.3928], ["Si", 0.1667, 0.8333, 0.3928], ["Si", 0.0, 0.0, 0.3928], ["Si", 0.1667, 0.3333, 0.3928], ["Si", 0.3333, 0.6667, 0.3928], ["Si", 0.3333, 0.1667, 0.3928], ["Si", 0.5, 0.5, 0.3928], ["Si", 0.6667, 0.8333, 0.3928], ["Si", 0.5, 1.0, 0.3928], ["Si", 0.6667, 0.3333, 0.3928], ["Si", 0.8333, 0.6667, 0.3928], ["Si", 0.8333, 0.1667, 0.3928], ["C", 0.1667, 0.6667, 0.3786], ["C", 0.3333, 0.0, 0.3786], ["C", 0.1667, 0.1667, 0.3786], ["C", 0.3333, 0.5, 0.3786], ["C", 0.5, 0.8333, 0.3786], ["C", 0.5, 0.3333, 0.3786], ["C", 0.6667, 0.6667, 0.3786], ["C", 0.8333, 0.0, 0.3786], ["C", 0.6667, 0.1667, 0.3786], ["C", 0.8333, 0.5, 0.3786], ["C", 0.0, 0.8333, 0.3786], ["C", 0.0, 0.3333, 0.3786], ["H", 0.1667, 0.6667, 0.3543], ["H", 0.3333, 0.0, 0.3543], ["H", 0.1667, 0.1667, 0.3543], ["H", 0.3333, 0.5, 0.3543], ["H", 0.5, 0.8333, 0.3543], ["H", 0.5, 0.3333, 0.3543], ["H", 0.6667, 0.6667, 0.3543], ["H", 0.8333, 0.0, 0.3543], ["H", 0.6667, 0.1667, 0.3543], ["H", 0.8333, 0.5, 0.3543], ["H", 0.0, 0.8333, 0.3543], ["H", 0.0, 0.3333, 0.3543], ["Si", 0.9963, 0.4963, 0.9998], ["Si", 0.1631, 0.8287, 0.0005], ["Si", 0.9948, 0.9873, 0.0004], ["Si", 0.1647, 0.3315, 0.9979], ["Si", 0.3293, 0.6626, 0.0009], ["Si", 0.3318, 0.1623, 0.0003], ["Si", 0.4941, 0.4959, 0.9996], ["Si", 0.6636, 0.8329, 1.0], ["Si", 0.4942, 0.996, 0.9993], ["Si", 0.6659, 0.3318, 0.9995], ["Si", 0.8302, 0.6597, 0.0006], ["Si", 0.8333, 0.1598, 0.9998], ["C", 0.163, 0.6626, 0.0143], ["C", 0.3301, 0.9967, 0.0148], ["C", 0.1626, 0.1616, 0.0122], ["C", 0.3303, 0.4958, 0.0146], ["C", 0.4972, 0.8313, 0.014], ["C", 0.4986, 0.3311, 0.0136], ["C", 0.6629, 0.6639, 0.0127], ["C", 0.8323, 0.9949, 0.0147], ["C", 0.6655, 0.1637, 0.0125], ["C", 0.8301, 0.4947, 0.0149], ["C", 0.9965, 0.8256, 0.0152], ["C", 0.9979, 0.3294, 0.013], ["Si", 0.1657, 0.6659, 0.057], ["Si", 0.3327, 0.9993, 0.0572], ["Si", 0.1657, 0.1658, 0.0563], ["Si", 0.3327, 0.4989, 0.057], ["Si", 0.4995, 0.8332, 0.0569], ["Si", 0.4999, 0.3331, 0.0568], ["Si", 0.6657, 0.6663, 0.0566], ["Si", 0.8333, 0.9991, 0.0572], ["Si", 0.6665, 0.1664, 0.0564], ["Si", 0.8328, 0.4989, 0.0573], ["Si", 0.9994, 0.8317, 0.0574], ["Si", 0.9998, 0.3327, 0.0565], ["C", 0.1667, 0.5, 0.0712], ["C", 0.3333, 0.8333, 0.0712], ["C", 0.1667, 1.0, 0.0712], ["C", 0.3333, 0.3333, 0.0712], ["C", 0.5, 0.6667, 0.0712], ["C", 0.5, 0.1667, 0.0712], ["C", 0.6667, 0.5, 0.0712], ["C", 0.8333, 0.8333, 0.0712], ["C", 0.6667, 1.0, 0.0712], ["C", 0.8333, 0.3333, 0.0712], ["C", 0.0, 0.6667, 0.0712], ["C", 0.0, 0.1667, 0.0712], ["Si", 0.1667, 0.5, 0.1141], ["Si", 0.3333, 0.8333, 0.1141], ["Si", 0.1667, 1.0, 0.1141], ["Si", 0.3333, 0.3333, 0.1141], ["Si", 0.5, 0.6667, 0.1141], ["Si", 0.5, 0.1667, 0.1141], ["Si", 0.6667, 0.5, 0.1141], ["Si", 0.8333, 0.8333, 0.1141], ["Si", 0.6667, 1.0, 0.1141], ["Si", 0.8333, 0.3333, 0.1141], ["Si", 0.0, 0.6667, 0.1141], ["Si", 0.0, 0.1667, 0.1141], ["C", 0.1667, 0.6667, 0.1284], ["C", 0.3333, 0.0, 0.1284], ["C", 0.1667, 0.1667, 0.1284], ["C", 0.3333, 0.5, 0.1284], ["C", 0.5, 0.8333, 0.1284], ["C", 0.5, 0.3333, 0.1284], ["C", 0.6667, 0.6667, 0.1284], ["C", 0.8333, 0.0, 0.1284], ["C", 0.6667, 0.1667, 0.1284], ["C", 0.8333, 0.5, 0.1284], ["C", 0.0, 0.8333, 0.1284], ["C", 0.0, 0.3333, 0.1284], ["Si", 0.1667, 0.6667, 0.1712], ["Si", 0.3333, 0.0, 0.1712], ["Si", 0.1667, 0.1667, 0.1712], ["Si", 0.3333, 0.5, 0.1712], ["Si", 0.5, 0.8333, 0.1712], ["Si", 0.5, 0.3333, 0.1712], ["Si", 0.6667, 0.6667, 0.1712], ["Si", 0.8333, 0.0, 0.1712], ["Si", 0.6667, 0.1667, 0.1712], ["Si", 0.8333, 0.5, 0.1712], ["Si", 0.0, 0.8333, 0.1712], ["Si", 0.0, 0.3333, 0.1712], ["C", 1.0, 0.5, 0.1853], ["C", 0.1667, 0.8333, 0.1853], ["C", 0.0, 0.0, 0.1853], ["C", 0.1667, 0.3333, 0.1853], ["C", 0.3333, 0.6667, 0.1853], ["C", 0.3333, 0.1667, 0.1853], ["C", 0.5, 0.5, 0.1853], ["C", 0.6667, 0.8333, 0.1853], ["C", 0.5, 1.0, 0.1853], ["C", 0.6667, 0.3333, 0.1853], ["C", 0.8333, 0.6667, 0.1853], ["C", 0.8333, 0.1667, 0.1853], ["Si", 1.0, 0.5, 0.2283], ["Si", 0.1667, 0.8333, 0.2283], ["Si", 0.0, 0.0, 0.2283], ["Si", 0.1667, 0.3333, 0.2283], ["Si", 0.3333, 0.6667, 0.2283], ["Si", 0.3333, 0.1667, 0.2283], ["Si", 0.5, 0.5, 0.2283], ["Si", 0.6667, 0.8333, 0.2283], ["Si", 0.5, 1.0, 0.2283], ["Si", 0.6667, 0.3333, 0.2283], ["Si", 0.8333, 0.6667, 0.2283], ["Si", 0.8333, 0.1667, 0.2283], ["C", 0.1667, 0.6667, 0.2426], ["C", 0.3333, 0.0, 0.2426], ["C", 0.1667, 0.1667, 0.2426], ["C", 0.3333, 0.5, 0.2426], ["C", 0.5, 0.8333, 0.2426], ["C", 0.5, 0.3333, 0.2426], ["C", 0.6667, 0.6667, 0.2426], ["C", 0.8333, 0.0, 0.2426], ["C", 0.6667, 0.1667, 0.2426], ["C", 0.8333, 0.5, 0.2426], ["C", 0.0, 0.8333, 0.2426], ["C", 0.0, 0.3333, 0.2426], ["H", 0.1667, 0.6667, 0.2668], ["H", 0.3333, 0.0, 0.2668], ["H", 0.1667, 0.1667, 0.2668], ["H", 0.3333, 0.5, 0.2668], ["H", 0.5, 0.8333, 0.2668], ["H", 0.5, 0.3333, 0.2668], ["H", 0.6667, 0.6667, 0.2668], ["H", 0.8333, 0.0, 0.2668], ["H", 0.6667, 0.1667, 0.2668], ["H", 0.8333, 0.5, 0.2668], ["H", 0.0, 0.8333, 0.2668], ["H", 0.0, 0.3333, 0.2668], ["O", 0.5945, 0.7835, 0.8129], ["Zr", 0.3251, 0.5166, 0.9347], ["O", 0.8415, 0.1909, 0.6558], ["O", 0.6928, 0.1885, 0.8647], ["Zr", 0.3098, 0.8601, 0.8021], ["O", 0.3023, 0.6657, 0.8132], ["O", 0.6677, 0.3476, 0.9611], ["O", 0.491, 0.1164, 0.7025], ["O", 0.7206, 0.7682, 0.709], ["O", 0.4031, 0.4151, 0.9038], ["O", 0.3854, 0.1529, 0.9028], ["Zr", 0.8634, 0.2911, 0.7703], ["O", 0.5213, 0.3334, 0.7707], ["O", 0.745, 0.6451, 0.8574], ["O", 0.3441, 0.1773, 0.6617], ["Zr", 0.3833, 0.1917, 0.8075], ["O", 0.8371, 0.6651, 0.6565], ["O", 0.7815, 0.9884, 0.8522], ["O", 0.5377, 0.5255, 0.6594], ["Zr", 0.8341, 0.1432, 0.8827], ["O", 0.1544, 0.3247, 0.6593], ["O", 0.0397, 0.3906, 0.8489], ["O", 0.8078, 0.8417, 0.7818], ["Si", 0.7502, 0.9933, 0.9412], ["O", 0.1622, 0.6201, 0.6996], ["O", 0.0349, 0.1382, 0.7273], ["Si", 0.046, 0.6484, 0.679], ["Si", 0.0367, 0.4841, 0.8775], ["O", 0.8356, 0.1362, 0.9629], ["O", 0.2728, 0.1351, 0.7214], ["Zr", 0.3716, 0.4022, 0.7484], ["O", 0.9288, 0.3747, 0.9032], ["Si", 0.6427, 0.2082, 0.8321], ["Zr", 0.8221, 0.8639, 0.8286], ["O", 0.2589, 0.0042, 0.8344], ["Si", 0.964, 0.9009, 0.929], ["O", 0.1647, 0.836, 0.9636], ["O", 0.1538, 0.8047, 0.6607], ["O", 0.4397, 0.7977, 0.8587], ["Zr", 0.5328, 0.4495, 0.8656], ["O", 0.3246, 0.6538, 0.9644], ["Zr", 0.7102, 0.2049, 0.6902], ["O", 0.9804, 0.4948, 0.9628], ["Zr", 0.9628, 0.0488, 0.767], ["O", 0.2425, 0.8698, 0.7226], ["O", 0.5788, 0.3245, 0.8355], ["Zr", 0.1909, 0.07, 0.8707], ["O", 0.7143, 0.2962, 0.7358], ["O", 0.4776, 0.4834, 0.9615], ["O", 0.9518, 0.3317, 0.7062], ["Si", 0.0988, 0.4714, 0.7201], ["O", 0.99, 0.5153, 0.6557], ["O", 0.9917, 0.0125, 0.6588], ["O", 0.4509, 0.8678, 0.7715], ["Zr", 0.3177, 0.9739, 0.9354], ["Si", 0.4051, 0.2047, 0.6964], ["Si", 0.3598, 0.7407, 0.8909], ["O", 0.7765, 0.0593, 0.7626], ["O", 0.6627, 0.4398, 0.9042], ["Zr", 0.8429, 0.5073, 0.935], ["O", 0.9376, 0.6414, 0.7052], ["O", 0.979, 0.9488, 0.964], ["O", 0.4792, 0.9956, 0.9624], ["Zr", 0.4865, 0.3229, 0.932], ["O", 0.3149, 0.2674, 0.8455], ["O", 0.6824, 0.043, 0.9146], ["Zr", 0.9672, 0.665, 0.7542], ["O", 0.5237, 0.0057, 0.6583], ["O", 0.3061, 0.8493, 0.9015], ["O", 0.3481, 0.7103, 0.6572], ["Zr", 0.9993, 0.1696, 0.6854], ["O", 0.1235, 0.9802, 0.9145], ["O", 0.0239, 0.2669, 0.7859], ["O", 0.6804, 0.3343, 0.6604], ["O", 0.4898, 0.6016, 0.7586], ["Si", 0.2158, 0.9843, 0.7411], ["O", 0.1776, 0.3478, 0.9611], ["O", 0.8974, 0.7332, 0.9119], ["O", 0.6677, 0.8514, 0.9626], ["Si", 0.9019, 0.7044, 0.8746], ["O", 0.4895, 0.3725, 0.7088], ["Si", 0.6788, 0.4087, 0.7552], ["O", 0.0425, 0.9037, 0.7484], ["O", 0.8625, 0.9683, 0.9179], ["O", 0.108, 0.7471, 0.787], ["O", 0.2044, 0.5754, 0.8915], ["O", 0.2245, 0.4339, 0.7264], ["Zr", 0.3696, 0.8551, 0.689], ["O", 0.4573, 0.7028, 0.912], ["O", 0.0624, 0.1652, 0.8695], ["O", 0.3459, 0.1628, 0.9628], ["Zr", 0.6007, 0.821, 0.7648], ["O", 0.662, 0.8375, 0.6568], ["O", 0.9745, 0.6005, 0.8734], ["Zr", 0.1227, 0.2716, 0.8268], ["O", 0.0333, 0.5045, 0.7506], ["O", 0.5194, 0.8298, 0.7111], ["Si", 0.4437, 0.6942, 0.8317], ["O", 0.2724, 0.2892, 0.7879], ["O", 0.8272, 0.6426, 0.9638], ["Si", 0.6693, 0.8693, 0.6923], ["O", 0.9903, 0.8618, 0.8587], ["O", 0.7245, 0.557, 0.7374], ["O", 0.7783, 0.2604, 0.8099], ["O", 0.4466, 0.5545, 0.8453], ["O", 0.0149, 0.0533, 0.8141], ["O", 0.7652, 0.0404, 0.7], ["Zr", 0.6956, 0.5819, 0.6907], ["O", 0.8167, 0.4786, 0.7789], ["O", 0.3013, 0.0308, 0.7734], ["O", 0.5052, 0.0791, 0.8146]]}, "definitions": "The barrier for holes is the channel's valence edge less the insulator's, and that for electrons is the insulator's conduction edge less the channel's. By our own rule, the glass's valence edge passes over one filled level for every 20 anions, which in oxides usually puts it 0.2 to 0.7 eV under the highest, and with nitrogen can put it further. Its conduction edge passes over up to as many empty levels that are spread over fewer than ten atoms.", "run_times": ["r²SCAN and HSE06 on the channel's crystal (8 atoms): 8 s on 16 vCPUs (Intel Xeon).", "melt, quench and vibrations of the glass with PET-MAD, 6 runs (105 atoms): 1,181 to 1,304 s each on 4 vCPUs (Intel Xeon).", "r²SCAN relaxation of the glass in the DFT code, 6 runs (105 atoms): 92 to 478 s each on 16 vCPUs (AMD EPYC, Intel Xeon).", "levels of the glass in the DFT code, once with HSE06 and twice with dielectric-dependent PBE0, 6 runs (105 atoms): 206 to 408 s each on 16 vCPUs (AMD EPYC, Intel Xeon).", "melt and quench of the insulator on the channel with PET-MAD, 10 runs (279 atoms): 1,068 to 6,969 s each on 16 vCPUs (AMD EPYC).", "r²SCAN relaxation of the stack in the DFT code, 10 runs (375 atoms): 215 to 533 s each on 16 vCPUs (AMD EPYC, Intel Xeon)."]}